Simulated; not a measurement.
{"formula": "Cu2InGaS4", "space_group": "I-4", "property": "point defect", "of": {"defect": "S vacancy"}, "method": {"name": "DD-RSH-CAM supercell at one k-point, with the atoms held where r²SCAN left them after a search in PBEsol, and corrected for its size", "program": "VASP 6.6.1, with our DFT code for the band gap and the permittivities, and pydefect 0.10.1 for the correction", "known_error": "Seven anion vacancies' levels were 0.2 eV from measured ones on average."}, "notes": ["Charges from +2 to −2 were calculated, in a supercell of 48 atoms whose images lie 10.1 Å apart. There, at one mean-value k-point, away from Γ, VASP relaxed twelve defect structures with PBEsol, and then, with r²SCAN, the best at each charge that the defect held. A relaxation stops, often at its first step in the second functional, once it is predicted to gain under 4 meV more in the first or 8 meV in the second, and that gain is counted. One that runs out of steps may have up to 50 meV left. The size correction (after Kumagai and Oba) uses a static permittivity of 10.3 to 10.9 by axis.", "The remaining notes are on the crystal's structure and ground state.", "r²SCAN puts Cu's and Ag's filled d levels too high, so such a compound's gap is typically 0.6 to 1.1 eV too narrow, and can close."], "values": {"host_band_gap_eV": 2.24, "stable_charges": [0], "transition_levels": []}, "structure": {"cell": {"a": 5.416, "c": 10.839}, "sites": [["Cu", "2a", 0, 0, 0], ["Cu", "2c", 0, 0.5, 0.25], ["In", "2b", 0, 0, 0.5], ["Ga", "2d", 0, 0.5, 0.75], ["S", "8g", 0.2342, 0.2363, 0.8685]], "relaxed_in": "r²SCAN", "starting_structure": "a calculated one from the Open Quantum Materials Database"}, "ground_state": {"method": "r²SCAN", "program": "our DFT code", "energy_above_hull_meV_per_atom": 4, "magnetic_order": "none"}, "notes_on_the_results": {"notes": ["VASP then ran DD-RSH-CAM on three of the defect's structures and on the perfect cell, with the atoms held. Those are the states that were stable in r²SCAN or might become so, and the hybrid hasn't tested any other charge. The valence-band top is the perfect cell's highest level, moved by r²SCAN's step from its k-point to the true top, and the gap of 2.2 eV is DD-RSH-CAM's by our DFT code. DD-RSH-CAM's share of exact exchange falls from 100% at short range to 13% at long range, which is the inverse of the crystal's electronic permittivity, and is half way between at 0.4 Å. In our tests DD-RSH-CAM gives Cu₂O its measured gap, but makes those of CuCl, CuBr and CuI 0.5 to 0.8 eV too wide.", "The defect is neutral at every Fermi level, with no level found in the gap. No positive state was found to be stable in the gap. No negative state was found to be stable in the gap (though the crossing (0/−2) lies only 0.01 eV inside the conduction band).", "Counting from the valence-band top, the study from r²SCAN's energies, in HSE06's gap of 1.7 eV, has no level in the gap.", "At a charge of 0, its 2 nearest Cu (at first 2.31 Å away) move about 0.5 Å outwards, its nearest Ga (at first 2.30 Å away) moves about 0.25 Å inwards, and its nearest In (at first 2.48 Å away) moves about 0.65 Å inwards."]}, "run_times": {"this_property": ["Our DFT code, r²SCAN DFPT permittivity and Born charges with their ground state (8 atoms, 245 k-points, further k-points of its own for the field's response): 41 s on 16 vCPUs (AMD EPYC).", "Our DFT code, RPA@r²SCAN dielectric matrix at one q-point with its ground state (8 atoms, 4 k-points, 663 empty bands, 150 eV screening cutoff): 10 s on 16 vCPUs (AMD EPYC).", "Our DFT code, DD-RSH-CAM single point (8 atoms, 5×5×5 k-mesh): 66 s on 16 vCPUs (AMD EPYC).", "Our DFT code, r²SCAN single point (8 atoms, 75 k-points): 11 s on 4 vCPUs (AMD EPYC).", "Our DFT code, HSE06 single point (8 atoms, 5×5×5 k-mesh): 37 s on 16 vCPUs (AMD EPYC).", "Our DFT code, r²SCAN single point with band energies (8 atoms, 128 k-points, bands at 4 k-points): 14 s on 4 vCPUs (AMD EPYC).", "Our DFT code, r²SCAN DFPT Γ-point phonons, permittivity and Born charges with their ground state (8 atoms, 245 k-points, further k-points of its own for the field's response): 67 s on 16 vCPUs (AMD EPYC).", "pydefect, finite-size charge corrections, 13 runs: 3 to 4 s each on 4 vCPUs (AMD EPYC), summing to 40 s.", "Its runs, timed or not, include those on the perfect crystal, and the semilocal search for the defect's structures."]}}